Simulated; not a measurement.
{"series": "A molecule breaks one of its bonds on a bare surface (the surface: bare InAs(110))", "what_changes": "the etchant", "about": "These values are gathered from the members' own records, and the series may have further members that aren't given here. A pair of members is compared in the methods that have both. The methods disagree on it if two put it in opposite orders, each by more than any stated margin, and it's otherwise too close to tell if one is within that margin. Signs are counted likewise. A percentage is null where the mean size is within the margin. Agreement between methods doesn't show that they're right.", "quantities": [{"quantity": "the barrier from the lowest earlier minimum on the surface to the saddle, in eV", "methods_and_checks": ["Plane-wave PAW DFT on slabs in VASP 6.6.1, with no zero-point terms. A learned potential proposed the structures, r²SCAN+rVV10 converged them, and any other method is a single point on those. This sort of step hasn't been checked against measurements. Where 17 saddles from the same search were set against experiments, mostly for small molecules on silicon and metals, r²SCAN+rVV10's energy from the gas was off by 0.38 eV on average (70% of their mean size), and too low in 16. These checks, and any counts of repeated searches, are from calculations in our DFT code, another code. The quickest 26 of 28 steps that were searched afresh in both codes had the same sort of outcome, though in one a search found only a part of the path. Their r²SCAN+rVV10 barriers and other energies differed by a mean 0.018 eV (under 2%), and by at most 0.05 eV but for two reaction energies (0.13 and 0.28 eV), whose searches probably found different products. The other 2 weren't compared. RPBE has no dispersion term, so can put a state that dispersion binds, as it does a large adsorbed molecule, far too high. The methods' agreement is therefore also counted without it."], "members": [{"member": "Br₂", "note": "Its own record lists a doubt. Its saddle is very loose, or another motion's.", "r²SCAN+rVV10": 0.06, "HSE06-D3(BJ)": 0.09, "rev-vdW-DF2": 0.03, "RPBE": 0.21}, {"member": "CHF₃", "r²SCAN+rVV10": 1.26, "HSE06-D3(BJ)": 1.53, "rev-vdW-DF2": 1.24, "RPBE": 1.51}, {"member": "CH₂F₂", "r²SCAN+rVV10": 0.9, "HSE06-D3(BJ)": 1.11, "rev-vdW-DF2": 0.88, "RPBE": 1.09}, {"member": "CH₃Cl", "r²SCAN+rVV10": 0.54, "HSE06-D3(BJ)": 0.68, "rev-vdW-DF2": 0.53, "RPBE": 0.71}, {"member": "CH₃F", "r²SCAN+rVV10": 0.67, "HSE06-D3(BJ)": 0.85, "rev-vdW-DF2": 0.64, "RPBE": 0.87}, {"member": "ClF₃", "note": "A path with no barrier was found."}, {"member": "Cl₂", "note": "A path with no barrier was found."}, {"member": "NF₃", "r²SCAN+rVV10": 0.06, "HSE06-D3(BJ)": 0.28, "rev-vdW-DF2": 0.04, "RPBE": 0.15}, {"member": "PF₃", "note": "Its own record lists a doubt. Its saddle is very loose, or another motion's.", "r²SCAN+rVV10": 0.68, "HSE06-D3(BJ)": 0.74, "rev-vdW-DF2": 0.56, "RPBE": 0.73}, {"member": "SF₆", "note": "Its own record lists a doubt.", "r²SCAN+rVV10": 0.79, "rev-vdW-DF2": 0.26, "RPBE": 0.38}], "agreement": {"margin": 0.03, "all methods but RPBE": {"on_each_member's_sign": {"agree": 7, "disagree": 0, "too_close_to_tell": 1}, "on_each_pair's_order": {"agree": 22, "disagree": 3, "too_close_to_tell": 3}}, "all methods": {"on_each_member's_sign": {"agree": 7, "disagree": 0, "too_close_to_tell": 1}, "on_each_pair's_order": {"agree": 22, "disagree": 4, "too_close_to_tell": 2}}, "rev-vdW-DF2 against r²SCAN+rVV10": {"on_each_member's_sign": {"agree": 7, "disagree": 0, "too_close_to_tell": 1}, "on_each_pair's_order": {"agree": 22, "disagree": 3, "too_close_to_tell": 3}, "mean_difference": -0.0975, "mean_absolute_difference_as_percent_of_the_mean_size": 15.7, "mean_absolute_difference_in_changes_between_members_as_percent_of_their_mean_size": 31.3}, "HSE06-D3(BJ) against r²SCAN+rVV10": {"on_each_member's_sign": {"agree": 7, "disagree": 0}, "on_each_pair's_order": {"agree": 19, "disagree": 0, "too_close_to_tell": 2}, "mean_difference": 0.159, "mean_absolute_difference_as_percent_of_the_mean_size": 26.6, "mean_absolute_difference_in_changes_between_members_as_percent_of_their_mean_size": 20.5}, "RPBE against r²SCAN+rVV10": {"on_each_member's_sign": {"agree": 8, "disagree": 0}, "on_each_pair's_order": {"agree": 22, "disagree": 3, "too_close_to_tell": 3}, "mean_difference": 0.0862, "mean_absolute_difference_as_percent_of_the_mean_size": 30.4, "mean_absolute_difference_in_changes_between_members_as_percent_of_their_mean_size": 42.6}}}, {"quantity": "the largest rise on the whole way from the reactants to the products, any desorption included, in eV", "methods_and_checks": ["Plane-wave PAW DFT on slabs in VASP 6.6.1, with no zero-point terms. A learned potential proposed the structures, r²SCAN+rVV10 converged them, and any other method is a single point on those. This sort of step hasn't been checked against measurements. Where 17 saddles from the same search were set against experiments, mostly for small molecules on silicon and metals, r²SCAN+rVV10's energy from the gas was off by 0.38 eV on average (70% of their mean size), and too low in 16. These checks, and any counts of repeated searches, are from calculations in our DFT code, another code. The quickest 26 of 28 steps that were searched afresh in both codes had the same sort of outcome, though in one a search found only a part of the path. Their r²SCAN+rVV10 barriers and other energies differed by a mean 0.018 eV (under 2%), and by at most 0.05 eV but for two reaction energies (0.13 and 0.28 eV), whose searches probably found different products. The other 2 weren't compared. RPBE has no dispersion term, so can put a state that dispersion binds, as it does a large adsorbed molecule, far too high. The methods' agreement is therefore also counted without it."], "members": [{"member": "Br₂", "note": "Its own record lists a doubt. Its saddle is very loose, or another motion's.", "r²SCAN+rVV10": 0.06, "HSE06-D3(BJ)": 0.09, "rev-vdW-DF2": 0.03, "RPBE": 0.21}, {"member": "CHF₃", "r²SCAN+rVV10": 1.26, "HSE06-D3(BJ)": 1.53, "rev-vdW-DF2": 1.24, "RPBE": 1.62}, {"member": "CH₂F₂", "r²SCAN+rVV10": 0.9, "HSE06-D3(BJ)": 1.11, "rev-vdW-DF2": 0.88, "RPBE": 1.15}, {"member": "CH₃Cl", "r²SCAN+rVV10": 0.54, "HSE06-D3(BJ)": 0.68, "rev-vdW-DF2": 0.53, "RPBE": 0.71}, {"member": "CH₃F", "r²SCAN+rVV10": 0.67, "HSE06-D3(BJ)": 0.85, "rev-vdW-DF2": 0.64, "RPBE": 0.87}, {"member": "ClF₃", "note": "No saddle was found.", "r²SCAN+rVV10": 0.0}, {"member": "Cl₂", "note": "No saddle was found.", "r²SCAN+rVV10": 0.0}, {"member": "NF₃", "r²SCAN+rVV10": 0.06, "HSE06-D3(BJ)": 0.28, "rev-vdW-DF2": 0.04, "RPBE": 0.34}, {"member": "PF₃", "note": "Its own record lists a doubt. Its saddle is very loose, or another motion's.", "r²SCAN+rVV10": 0.68, "HSE06-D3(BJ)": 0.74, "rev-vdW-DF2": 0.56, "RPBE": 0.84}, {"member": "SF₆", "note": "Its own record lists a doubt.", "r²SCAN+rVV10": 0.79, "rev-vdW-DF2": 0.26, "RPBE": 0.54}], "agreement": {"margin": 0.03, "all methods but RPBE": {"on_each_member's_sign": {"agree": 7, "disagree": 0, "too_close_to_tell": 1}, "on_each_pair's_order": {"agree": 22, "disagree": 3, "too_close_to_tell": 3}}, "all methods": {"on_each_member's_sign": {"agree": 7, "disagree": 0, "too_close_to_tell": 1}, "on_each_pair's_order": {"agree": 22, "disagree": 3, "too_close_to_tell": 3}}, "rev-vdW-DF2 against r²SCAN+rVV10": {"on_each_member's_sign": {"agree": 7, "disagree": 0, "too_close_to_tell": 1}, "on_each_pair's_order": {"agree": 22, "disagree": 3, "too_close_to_tell": 3}, "mean_difference": -0.0975, "mean_absolute_difference_as_percent_of_the_mean_size": 15.7, "mean_absolute_difference_in_changes_between_members_as_percent_of_their_mean_size": 31.3}, "HSE06-D3(BJ) against r²SCAN+rVV10": {"on_each_member's_sign": {"agree": 7, "disagree": 0}, "on_each_pair's_order": {"agree": 19, "disagree": 0, "too_close_to_tell": 2}, "mean_difference": 0.159, "mean_absolute_difference_as_percent_of_the_mean_size": 26.6, "mean_absolute_difference_in_changes_between_members_as_percent_of_their_mean_size": 20.5}, "RPBE against r²SCAN+rVV10": {"on_each_member's_sign": {"agree": 8, "disagree": 0}, "on_each_pair's_order": {"agree": 23, "disagree": 3, "too_close_to_tell": 2}, "mean_difference": 0.165, "mean_absolute_difference_as_percent_of_the_mean_size": 36.7, "mean_absolute_difference_in_changes_between_members_as_percent_of_their_mean_size": 39.1}}}, {"quantity": "the saddle's energy from the gas, in eV", "methods_and_checks": ["Plane-wave PAW DFT on slabs in VASP 6.6.1, with no zero-point terms. A learned potential proposed the structures, r²SCAN+rVV10 converged them, and any other method is a single point on those. This sort of step hasn't been checked against measurements. Where 17 saddles from the same search were set against experiments, mostly for small molecules on silicon and metals, r²SCAN+rVV10's energy from the gas was off by 0.38 eV on average (70% of their mean size), and too low in 16. These checks, and any counts of repeated searches, are from calculations in our DFT code, another code. The quickest 26 of 28 steps that were searched afresh in both codes had the same sort of outcome, though in one a search found only a part of the path. Their r²SCAN+rVV10 barriers and other energies differed by a mean 0.018 eV (under 2%), and by at most 0.05 eV but for two reaction energies (0.13 and 0.28 eV), whose searches probably found different products. The other 2 weren't compared. RPBE has no dispersion term, so can put a state that dispersion binds, as it does a large adsorbed molecule, far too high. The methods' agreement is therefore also counted without it."], "members": [{"member": "Br₂", "note": "Its own record lists a doubt. Its saddle is very loose, or another motion's.", "r²SCAN+rVV10": -0.82, "HSE06-D3(BJ)": -0.74, "rev-vdW-DF2": -0.92, "RPBE": -0.16}, {"member": "CHF₃", "r²SCAN+rVV10": 0.94, "HSE06-D3(BJ)": 1.24, "rev-vdW-DF2": 1.0, "RPBE": 1.62}, {"member": "CH₂F₂", "r²SCAN+rVV10": 0.52, "HSE06-D3(BJ)": 0.78, "rev-vdW-DF2": 0.59, "RPBE": 1.15}, {"member": "CH₃Cl", "r²SCAN+rVV10": 0.0, "HSE06-D3(BJ)": 0.09, "rev-vdW-DF2": 0.06, "RPBE": 0.74}, {"member": "CH₃F", "r²SCAN+rVV10": 0.22, "HSE06-D3(BJ)": 0.45, "rev-vdW-DF2": 0.29, "RPBE": 0.87}, {"member": "ClF₃", "note": "A path with no barrier was found."}, {"member": "Cl₂", "note": "A path with no barrier was found."}, {"member": "NF₃", "r²SCAN+rVV10": -0.16, "HSE06-D3(BJ)": 0.15, "rev-vdW-DF2": -0.12, "RPBE": 0.34}, {"member": "PF₃", "note": "Its own record lists a doubt. Its saddle is very loose, or another motion's.", "r²SCAN+rVV10": 0.24, "HSE06-D3(BJ)": 0.26, "rev-vdW-DF2": 0.26, "RPBE": 0.84}, {"member": "SF₆", "note": "Its own record lists a doubt.", "r²SCAN+rVV10": 0.5, "rev-vdW-DF2": 0.03, "RPBE": 0.54}], "agreement": {"margin": 0.03, "all methods but RPBE": {"on_each_member's_sign": {"agree": 5, "disagree": 1, "too_close_to_tell": 2}, "on_each_pair's_order": {"agree": 22, "disagree": 3, "too_close_to_tell": 3}}, "all methods": {"on_each_member's_sign": {"agree": 5, "disagree": 1, "too_close_to_tell": 2}, "on_each_pair's_order": {"agree": 22, "disagree": 4, "too_close_to_tell": 2}}, "rev-vdW-DF2 against r²SCAN+rVV10": {"on_each_member's_sign": {"agree": 6, "disagree": 0, "too_close_to_tell": 2}, "on_each_pair's_order": {"agree": 23, "disagree": 2, "too_close_to_tell": 3}, "mean_difference": -0.0313, "mean_absolute_difference_as_percent_of_the_mean_size": 26.2, "mean_absolute_difference_in_changes_between_members_as_percent_of_their_mean_size": 27.7}, "HSE06-D3(BJ) against r²SCAN+rVV10": {"on_each_member's_sign": {"agree": 5, "disagree": 1, "too_close_to_tell": 1}, "on_each_pair's_order": {"agree": 19, "disagree": 1, "too_close_to_tell": 1}, "mean_difference": 0.184, "mean_absolute_difference_as_percent_of_the_mean_size": 44.5, "mean_absolute_difference_in_changes_between_members_as_percent_of_their_mean_size": 21.5}, "RPBE against r²SCAN+rVV10": {"on_each_member's_sign": {"agree": 6, "disagree": 1, "too_close_to_tell": 1}, "on_each_pair's_order": {"agree": 23, "disagree": 3, "too_close_to_tell": 2}, "mean_difference": 0.562, "mean_absolute_difference_as_percent_of_the_mean_size": 132.4, "mean_absolute_difference_in_changes_between_members_as_percent_of_their_mean_size": 34.8}}}, {"quantity": "the adsorption energy, in eV", "methods_and_checks": ["Plane-wave PAW DFT on slabs in VASP 6.6.1, with no zero-point terms. A learned potential proposed the structures, r²SCAN+rVV10 converged them, and any other method is a single point on those. This sort of step hasn't been checked against measurements. Where 17 saddles from the same search were set against experiments, mostly for small molecules on silicon and metals, r²SCAN+rVV10's energy from the gas was off by 0.38 eV on average (70% of their mean size), and too low in 16. These checks, and any counts of repeated searches, are from calculations in our DFT code, another code. The quickest 26 of 28 steps that were searched afresh in both codes had the same sort of outcome, though in one a search found only a part of the path. Their r²SCAN+rVV10 barriers and other energies differed by a mean 0.018 eV (under 2%), and by at most 0.05 eV but for two reaction energies (0.13 and 0.28 eV), whose searches probably found different products. The other 2 weren't compared. RPBE has no dispersion term, so can put a state that dispersion binds, as it does a large adsorbed molecule, far too high. The methods' agreement is therefore also counted without it."], "members": [{"member": "Br₂", "note": "Its own record lists a doubt.", "r²SCAN+rVV10": -0.87, "HSE06-D3(BJ)": -0.84, "rev-vdW-DF2": -0.95, "RPBE": -0.36}, {"member": "CHF₃", "r²SCAN+rVV10": -0.32, "HSE06-D3(BJ)": -0.28, "rev-vdW-DF2": -0.23, "RPBE": 0.11}, {"member": "CH₂F₂", "r²SCAN+rVV10": -0.38, "HSE06-D3(BJ)": -0.33, "rev-vdW-DF2": -0.29, "RPBE": 0.06}, {"member": "CH₃Cl", "r²SCAN+rVV10": -0.54, "HSE06-D3(BJ)": -0.58, "rev-vdW-DF2": -0.47, "RPBE": 0.03}, {"member": "CH₃F", "r²SCAN+rVV10": -0.45, "HSE06-D3(BJ)": -0.4, "rev-vdW-DF2": -0.35, "RPBE": 0.0}, {"member": "NF₃", "r²SCAN+rVV10": -0.22, "HSE06-D3(BJ)": -0.13, "rev-vdW-DF2": -0.16, "RPBE": 0.19}, {"member": "PF₃", "note": "Its own record lists a doubt.", "r²SCAN+rVV10": -0.44, "HSE06-D3(BJ)": -0.48, "rev-vdW-DF2": -0.31, "RPBE": 0.11}, {"member": "SF₆", "note": "Its own record lists a doubt.", "r²SCAN+rVV10": -0.29, "HSE06-D3(BJ)": -0.3, "rev-vdW-DF2": -0.23, "RPBE": 0.16}], "agreement": {"margin": 0.03, "all methods but RPBE": {"on_each_member's_sign": {"agree": 8, "disagree": 0}, "on_each_pair's_order": {"agree": 24, "disagree": 1, "too_close_to_tell": 3}}, "all methods": {"on_each_member's_sign": {"agree": 1, "disagree": 5, "too_close_to_tell": 2}, "on_each_pair's_order": {"agree": 20, "disagree": 2, "too_close_to_tell": 6}}, "HSE06-D3(BJ) against r²SCAN+rVV10": {"on_each_member's_sign": {"agree": 8, "disagree": 0}, "on_each_pair's_order": {"agree": 25, "disagree": 0, "too_close_to_tell": 3}, "mean_difference": 0.0213, "mean_absolute_difference_as_percent_of_the_mean_size": 10.0, "mean_absolute_difference_in_changes_between_members_as_percent_of_their_mean_size": 24.8}, "rev-vdW-DF2 against r²SCAN+rVV10": {"on_each_member's_sign": {"agree": 8, "disagree": 0}, "on_each_pair's_order": {"agree": 25, "disagree": 0, "too_close_to_tell": 3}, "mean_difference": 0.065, "mean_absolute_difference_as_percent_of_the_mean_size": 19.4, "mean_absolute_difference_in_changes_between_members_as_percent_of_their_mean_size": 28.5}, "RPBE against r²SCAN+rVV10": {"on_each_member's_sign": {"agree": 1, "disagree": 5, "too_close_to_tell": 2}, "on_each_pair's_order": {"agree": 21, "disagree": 1, "too_close_to_tell": 6}, "mean_difference": 0.476, "mean_absolute_difference_as_percent_of_the_mean_size": 108.5, "mean_absolute_difference_in_changes_between_members_as_percent_of_their_mean_size": 30.9}}}, {"quantity": "the reaction energy, in eV", "methods_and_checks": ["Plane-wave PAW DFT on slabs in VASP 6.6.1, with no zero-point terms. A learned potential proposed the structures, r²SCAN+rVV10 converged them, and any other method is a single point on those. This sort of step hasn't been checked against measurements. Where 17 saddles from the same search were set against experiments, mostly for small molecules on silicon and metals, r²SCAN+rVV10's energy from the gas was off by 0.38 eV on average (70% of their mean size), and too low in 16. These checks, and any counts of repeated searches, are from calculations in our DFT code, another code. The quickest 26 of 28 steps that were searched afresh in both codes had the same sort of outcome, though in one a search found only a part of the path. Their r²SCAN+rVV10 barriers and other energies differed by a mean 0.018 eV (under 2%), and by at most 0.05 eV but for two reaction energies (0.13 and 0.28 eV), whose searches probably found different products. The other 2 weren't compared. RPBE has no dispersion term, so can put a state that dispersion binds, as it does a large adsorbed molecule, far too high. The methods' agreement is therefore also counted without it. A member's note names its product. In a plain one just one of the gas's bonds has parted, no halogen has taken the site of one of the surface's anions, and no two of those have bonded. A product that has reacted further can lie far lower, and so doesn't compare with plain ones."], "members": [{"member": "Br₂", "note": "Its own record lists a doubt. Its path ends as Br (on 1 As) + Br (on 1 In). It's to the lowest product found, which is at another bond or site than the path. The path's own is -2.46 eV in r²SCAN+rVV10. The lowest product found is another form of Br (on 1 As) + Br (on 1 In).", "r²SCAN+rVV10": -2.88, "HSE06-D3(BJ)": -3.01, "rev-vdW-DF2": -2.66, "RPBE": -2.04}, {"member": "CHF₃", "note": "Its path ends as CHF₂ (on 1 As) + F (on 1 In). It's to the lowest product found, which is at another bond or site than the path. The path's own is -0.47 eV in r²SCAN+rVV10. The lowest product found with no other bond of the gas parted is another form of CHF₂ (on 1 As) + F (on 1 In).", "r²SCAN+rVV10": -0.55, "HSE06-D3(BJ)": -0.44, "rev-vdW-DF2": -0.49, "RPBE": -0.04}, {"member": "CH₂F₂", "note": "Its path ends as CH₂F (on 1 As) + F (on 1 In). It's to the lowest product found, which is at another bond or site than the path. The path's own is -0.73 eV in r²SCAN+rVV10. The lowest product found with no other bond of the gas parted is another form of CH₂F (on 1 As) + F (on 1 In).", "r²SCAN+rVV10": -0.86, "HSE06-D3(BJ)": -0.78, "rev-vdW-DF2": -0.76, "RPBE": -0.35}, {"member": "CH₃Cl", "note": "Its path ends as CH₃ (on 1 As) + Cl (on 1 In). It's to the lowest product found, which is at another bond or site than the path. The path's own is -1.47 eV in r²SCAN+rVV10. The lowest product found with no other bond of the gas parted is another form of CH₃ (on 1 As) + Cl (on 1 In).", "r²SCAN+rVV10": -1.66, "HSE06-D3(BJ)": -1.73, "rev-vdW-DF2": -1.48, "RPBE": -0.98}, {"member": "CH₃F", "note": "Its path ends as CH₃ (on 1 As) + F (on 1 In). It's to the lowest product found, which is at another bond or site than the path. The path's own is -1.25 eV in r²SCAN+rVV10. The lowest product found with no other bond of the gas parted is another form of CH₃ (on 1 As) + F (on 1 In).", "r²SCAN+rVV10": -1.32, "HSE06-D3(BJ)": -1.27, "rev-vdW-DF2": -1.17, "RPBE": -0.83}, {"member": "ClF₃", "note": "Its path ends as ClF₂ (on 1 As and 1 In) + F (on 1 In). It's to the lowest product found, which is at another bond or site than the path. The path's own is -3.78 eV in r²SCAN+rVV10. The lowest product found with no other bond of the gas parted is ClF₂ (on 2 In) + F (on 1 As).", "r²SCAN+rVV10": -5.08, "HSE06-D3(BJ)": -5.03, "rev-vdW-DF2": -4.8, "RPBE": -4.13}, {"member": "Cl₂", "note": "Its path ends as Cl (on 1 As) + Cl (on 1 In). It's to the lowest product found, which is at another bond or site than the path. The path's own is -2.87 eV in r²SCAN+rVV10. The lowest product found is another form of Cl (on 1 As) + Cl (on 1 In).", "r²SCAN+rVV10": -3.24, "HSE06-D3(BJ)": -3.26, "rev-vdW-DF2": -3.01, "RPBE": -2.51}, {"member": "NF₃", "note": "Its path ends as F (on 1 In) + NF₂ (on 1 As). It's to the lowest product found, which is at another bond or site than the path. The path's own is -1.89 eV in r²SCAN+rVV10. The lowest product found with no other bond of the gas parted is another form of F (on 1 In) + NF₂ (on 1 As).", "r²SCAN+rVV10": -2.24, "HSE06-D3(BJ)": -2.09, "rev-vdW-DF2": -2.16, "RPBE": -1.65}, {"member": "PF₃", "note": "Its own record lists a doubt. Its path ends as F (on 1 In) + PF₂ (on 1 As). It's to the lowest product found, which is at another bond or site than the path. The path's own is +0.04 eV in r²SCAN+rVV10. The lowest product found with no other bond of the gas parted is another form of F (on 1 In) + PF₂ (on 1 As).", "r²SCAN+rVV10": -0.05, "HSE06-D3(BJ)": -0.08, "rev-vdW-DF2": -0.01, "RPBE": 0.48}, {"member": "SF₆", "note": "Its own record lists a doubt. Its path ends as F (on 1 As) + 2 F (each on 1 In) + SF₃ (near the surface, with no covalent bond to it), where the SF₃ is held as a cation, with a Bader charge of +0.7. That has reacted further, for -1.93 eV in r²SCAN+rVV10, and the value is to the lowest product found that hasn't. The lowest product found with no other bond of the gas parted is F (on 1 In) + SF₅ (on 1 As).", "r²SCAN+rVV10": -1.27, "HSE06-D3(BJ)": -1.14, "rev-vdW-DF2": -1.46, "RPBE": -0.78}], "agreement": {"margin": 0.03, "all methods but RPBE": {"on_each_member's_sign": {"agree": 9, "disagree": 0, "too_close_to_tell": 1}, "on_each_pair's_order": {"agree": 43, "disagree": 1, "too_close_to_tell": 1}}, "all methods": {"on_each_member's_sign": {"agree": 9, "disagree": 1}, "on_each_pair's_order": {"agree": 43, "disagree": 1, "too_close_to_tell": 1}}, "HSE06-D3(BJ) against r²SCAN+rVV10": {"on_each_member's_sign": {"agree": 10, "disagree": 0}, "on_each_pair's_order": {"agree": 45, "disagree": 0}, "mean_difference": 0.032, "mean_absolute_difference_as_percent_of_the_mean_size": 4.3, "mean_absolute_difference_in_changes_between_members_as_percent_of_their_mean_size": 6.4}, "rev-vdW-DF2 against r²SCAN+rVV10": {"on_each_member's_sign": {"agree": 9, "disagree": 0, "too_close_to_tell": 1}, "on_each_pair's_order": {"agree": 43, "disagree": 1, "too_close_to_tell": 1}, "mean_difference": 0.115, "mean_absolute_difference_as_percent_of_the_mean_size": 8.0, "mean_absolute_difference_in_changes_between_members_as_percent_of_their_mean_size": 8.7}, "RPBE against r²SCAN+rVV10": {"on_each_member's_sign": {"agree": 9, "disagree": 1}, "on_each_pair's_order": {"agree": 45, "disagree": 0}, "mean_difference": 0.632, "mean_absolute_difference_as_percent_of_the_mean_size": 33.0, "mean_absolute_difference_in_changes_between_members_as_percent_of_their_mean_size": 10.7}}}]}